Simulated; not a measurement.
{"formula": "LaSc2O4", "space_group": "Fd-3m", "property": "electric field gradients and quadrupole couplings", "method": {"name": "r²SCAN", "program": "dft", "known_error": "In our tests on 74 crystals, 83 quadrupole couplings of various elements lay typically 10% from the measured ones, and within 25% four times in five, though small ones can be far off."}, "notes": ["The gradients are for atoms at rest. Vzz is the tensor's principal value of largest size. A coupling is the size of eQVzz/h, for the isotope's tabulated quadrupole moment Q (Stone, IAEA, INDC(NDS)-0833, 2021)."], "caution": "Some of these results are doubtful; see the notes after them.", "values": {"sites": {"La": {"Vzz_1e21_V_per_m2": 0.0}, "Sc": {"Vzz_1e21_V_per_m2": -2.86, "asymmetry": 0.0, "Vzz_axis": "along ⟨111⟩", "isotope": "45Sc", "quadrupole_coupling_size_MHz": 15.2, "highest_NQR_line_MHz": 3.26}, "O": {"Vzz_1e21_V_per_m2": -2.41, "asymmetry": 0.0, "isotope": "17O", "quadrupole_coupling_size_MHz": 1.49, "highest_NQR_line_MHz": 0.448}}}, "structure": {"origin_choice": 2, "cell": {"a": 9.286}, "sites": [["La", "8a", 0.125, 0.125, 0.125], ["Sc", "16d", 0.5, 0.5, 0.5], ["O", "32e", 0.2675, 0.2675, 0.2675]], "relaxed_in": "r²SCAN", "starting_structure": "a calculated one from the Alexandria database"}, "ground_state": {"method": "r²SCAN", "program": "dft", "energy_above_hull_meV_per_atom": 140, "magnetic_order": "none"}, "notes_on_the_results": {"notes": ["Among the atoms of Sc, Vzz lies along 4 different directions.", "At O, a coarser mesh of k-points may change the gradient by up to a quarter, or by 0.04 × 10²¹ V/m² where it is small.", "The remaining notes are on the crystal's structure and ground state.", "Another structure of this formula, one from Alexandria in space group Cmcm, lies 69 meV per atom below the crystal."]}, "run_times": {"this_property": ["r²SCAN single point with electric field gradients, 2 runs (14 atoms): 9 s (432 k-points) and 13 s (1,024 k-points) on 4 vCPUs (AMD EPYC)."]}}